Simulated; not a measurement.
{"formula": "NH6AsO4", "space_group": "I-42d", "property": "spin–orbit splittings at the band edges", "method": {"name": "r²SCAN with spin–orbit coupling", "program": "dft", "known_error": "In our tests on 11 semiconductors with no atom heavier than tellurium, r²SCAN's split-off energies were typically 5% under the measured ones (in Carrier and Wei, arXiv:cond-mat/0403409), while its gaps are usually too narrow, and its spin splittings have had only one test against measurement (Sakano et al., arXiv:1205.3005)."}, "notes": ["The bands, and so the gap, were made self-consistent with spin–orbit coupling, with no atom moved.", "Coordinates of k are in the reciprocal axes of the conventional cell.", "The remaining notes are on the crystal's structure and ground state.", "The gap in r²SCAN is typically 20 to 30% too narrow, by our tests."], "caution": "The crystal's structure or ground state is in some doubt; see the notes after the results.", "structure": {"cell": {"a": 7.583, "c": 7.798}, "sites": [["N", "4a", 0, 0, 0], ["H", "8d", 0.3451, 0.25, 0.125], ["H", "16e", 0.0194, 0.6104, 0.3245], ["As", "4b", 0, 0, 0.5], ["O", "16e", 0.0916, 0.6604, 0.8718]], "relaxed_in": "r²SCAN", "starting_structure": "a calculated one from the Materials Project"}, "values": {"r²SCAN_gap_without_the_coupling_eV": 5.08, "r²SCAN_gap_with_the_coupling_eV": 5.07, "valence_top_at": "near k = (0.38, 0.37, 0)", "conduction_bottom_at": "Γ", "valence_spin_splitting_meV": 10, "conduction_spin_splitting_meV": 0, "conduction_spin_splitting_coefficient_α_eV_Å": "under 0.05"}, "ground_state": {"method": "r²SCAN", "program": "dft", "energy_above_hull_meV_per_atom": 34, "magnetic_order": "none"}, "notes_on_the_results": {"notes": ["Without the coupling, neither edge is a threefold level that lies clear of the other bands, so no split-off energy is given.", "Spins at the valence edge: the band's two branches lie 9.9 meV apart. The edge lies 0.146 Å⁻¹ from the zone-boundary point k = (0.5, 0.5, 0), where time reversal makes them meet, and 18 meV higher than the band there. That is more than the splitting, so the edge has been moved by something else, and no linear coefficient describes it. Close to that point the band's branches part by 2αk, with α of 0.22 eV Å along [1 1 0] and next to nothing across it, which doesn't count as the edge's.", "Spins at the conduction edge: the band's two branches lie within 1 meV of each other. Near Γ they have no splitting that is linear in k, or one with a coefficient under 0.05 eV Å.", "The remaining notes are on the crystal's structure and ground state.", "Learned potentials relaxed some other structures of this formula and put them higher, and DFT didn't calculate them, so one may still be lower."]}, "run_times": {"this_property": ["r²SCAN+SOC single point with band energies (24 atoms, 45 k-points, with a search for the band edges over many further k-points): 27 s on 16 vCPUs (AMD EPYC)."]}}